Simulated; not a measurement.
{"formula": "NiRu3Sb8", "space_group": "P2/m", "property": "band gap", "method": {"name": "HSE06, without phonons or spin–orbit coupling", "program": "dft", "known_error": "In our tests HSE06 closed several narrow gaps, of up to 0.3 eV, and an optical one of 0.75 eV. A zero can also be false where the real crystal has a lower symmetry."}, "notes": ["The run keeps the crystal's symmetry, so it could miss a gap that needs orbitals or charges to order.", "An atomic sphere holds only a third to three quarters of a 4d or 5d ion's spin."], "caution": "The crystal's structure or ground state is in some doubt; see the notes after the results.", "structure": {"cell": {"a": 5.875, "b": 3.302, "c": 13.268, "beta": 90.06}, "sites": [["Ni", "1a", 0, 0, 0], ["Ru", "1c", 0, 0, 0.5], ["Ru", "2n", 0.4975, 0.5, 0.2458], ["Sb", "2m", 0.1837, 0, 0.8218], ["Sb", "2m", 0.1875, 0, 0.3199], ["Sb", "2n", 0.3049, 0.5, 0.0674], ["Sb", "2n", 0.3158, 0.5, 0.5719]], "relaxed_in": "r²SCAN", "starting_structure": "a calculated one, made by putting other elements into a structure from the Materials Project or the Crystallography Open Database and relaxing it with the learned potential PET-OMat"}, "values": {"band_gap_eV": 0.0, "sizes_of_the_largest_moments_within_atomic_spheres_μB": {"Ru": 0.35}}, "ground_state": {"method": "r²SCAN", "program": "dft", "energy_above_hull_meV_per_atom": 25, "band_gap_eV": 0.0, "band_gap_with_spin_orbit_eV": 0.0, "magnetic_order": "ferromagnetic", "kind_of_order_is_decided_in_this_method": false}, "notes_on_the_results": {"notes": ["Neither spin has a gap at the Fermi level in HSE06.", "The remaining notes are on the crystal's structure and ground state.", "The magnetic order is undecided, since the lowest states are too close to rank with confidence. DFT often gives a metal weak moments that the real one lacks, so this one's may not be real."]}, "run_times": {"this_property": ["HSE06 single point with band energies (12 atoms, 70 k-points, bands at 10 k-points, spin-polarised): 73 s on 16 vCPUs (AMD EPYC)."]}}